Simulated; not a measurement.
{"formula": "Ti3GeC2", "space_group": "P6_3/mmc", "property": "the optical frequencies, with the atoms that move in each", "method": {"name": "lattice dynamics at Γ, starting from the crystal as relaxed in PBE", "program": "our DFT code", "run_in": "PBE", "as_run": ["Our DFT code calculated the vibrations at Γ by perturbation theory in PBE, for the relaxed crystal."], "in_general": "The harmonic frequencies at the zone centre of the primitive cell are calculated in the ground state's own method and magnetic order, for a metal or an insulator. They leave out the longitudinal shift, anharmonicity and the rest of the zone, so they can't show that a crystal is stable. Against 15 or more crystals' measurements, r²SCAN's and HSE06's highest frequency was typically 2 or 3% off, more if soft. Our DFT code gives the force constants, or VASP the forces on displaced atoms, from which our own scripts take them. The scripts impose the crystal's symmetry and the acoustic sum rule, and find the modes."}, "notes": ["Our DFT code calculated the vibrations at Γ by perturbation theory in PBE, for the relaxed crystal."], "structure": {"cell": {"a": 3.096, "c": 17.899}, "sites": [["Ti", "2a", 0, 0, 0], ["Ti", "4f", "1/3", "2/3", 0.1321], ["Ge", "2b", 0, 0, 0.25], ["C", "4f", "1/3", "2/3", 0.5716]], "relaxed_in": "PBE", "starting_structure": "a calculated one from the Materials Project"}, "values": {"lowest_optical_vibration_at_Γ_in_cm⁻¹": 81, "highest_vibration_at_Γ_without_the_longitudinal_shift_in_cm⁻¹": 658}, "notes_on_the_results": {"notes": ["Optical vibrations at Γ in cm⁻¹, each with the element that has the largest share of its kinetic energy: 81 (×2, 86% Ti), 87 (×2, 90% Ge), 119 (×2, 69% Ge), 127 (87% Ti), 151 (76% Ge), 179 (×2, 93% Ti), 180 (×2, 83% Ti), 232 (66% Ge), 267 (94% Ti), 269 (×2, 99% Ti), 271 (×2, 100% Ti), 292 (72% Ti), 392 (98% Ti), 399 (93% Ti), 553 (84% C), 558 (84% C), 607 (×2, 93% C), 609 (×2, 92% C), 610 (×2, 86% C), 611 (×2, 86% C), 651 (94% C), 658 (94% C).", "Each element's frequency in cm⁻¹, if one of its atoms moved in every primitive cell, all in step, with the other atoms held, as a root mean square over sites and directions: Ti 275, Ge 141 and C 578. That leaves out the forces between an atom and its own copies, the nearest 3.1 Å away, so an atom that moved alone could be far faster. The root mean square of all the frequencies at Γ, with the three acoustic ones as zero, is 390 cm⁻¹."]}, "run_times": {"this_calculation": ["Our DFT code, PBE DFPT Γ-point phonons with their ground state (12 atoms, 768 k-points): 3.0 min on 16 vCPUs (AMD EPYC)."]}}